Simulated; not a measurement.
{"formula": "BaO", "space_group": "Fm-3m", "property": "pair of antisites", "of": {"defect": "Ba and O on each other's sites", "ends_as": "another defect, in which an exchanged atom lies far from the site that it was given", "charge": 0}, "method": {"name": "r²SCAN supercell, relaxed in a fixed cell", "program": "dft", "known_error": "It wasn't checked against measurement; in seven tests a larger cell changed it by up to 0.34 eV, and may change it by more where the two atoms aren't neighbours or leave their sites."}, "notes": ["Two nearby atoms of unlike elements, from among Ba and O, were exchanged in a supercell of 64 atoms that repeats every 11.1 Å, and all atoms were relaxed in the fixed cell.", "Only the neutral defect was calculated, though in a crystal with a gap a charged one may cost less.", "The remaining notes are on the crystal's structure and ground state.", "The gap in r²SCAN is typically 20 to 30% too narrow, by our tests."], "values": {"energy_to_exchange_two_nearby_atoms_eV": 9.52}, "structure": {"cell": {"a": 5.544}, "sites": [["Ba", "4a", 0, 0, 0], ["O", "4b", 0.5, 0.5, 0.5]], "relaxed_in": "r²SCAN", "starting_structure": "a measured one from the Crystallography Open Database"}, "ground_state": {"method": "r²SCAN", "program": "dft", "energy_above_hull_meV_per_atom": 0, "magnetic_order": "none"}, "notes_on_the_results": {"notes": ["The cheapest pair that stays exchanged is Ba–O (4.80 Å), whose exchange takes 9.52 eV.", "The exchanged O ends 2.2 Å and the exchanged Ba ends 1.8 Å from the site that it was given, so the energy is that of what the swap turns into, and not of a plain pair of antisites. The distances that shorten by 0.4 Å or more, to under 3.6 Å, are 1 Ba–Ba from 4.80 to 3.27 Å, 12 Ba–Ba from 3.92 to 3.41 Å, 6 Ba–O from 3.92 to 2.39 Å, 3 Ba–O from 4.80 to 2.76 Å, 1 O–O from 4.80 to 2.96 Å and 9 O–O from 3.92 to 3.26 Å. Besides, 4 O and 4 Ba move by 1.0 to 2.2 Å.", "The crystal's gap in r²SCAN is 2.38 eV, and the swap leaves no level deep in it, and no free electrons or holes. Its filled levels lie up to about 0.3 eV above the valence band.", "A learned potential (PET-OMat) gave DFT its first guess, and found no other low minimum by pushing the atoms around this pair, leaving aside any in which it goes back. Ba–O (2.77 Å) doesn't count, since on relaxing one of the two atoms goes back to its own site. The relaxation kept any symmetry that the pair has, which may be all that stops its atoms from going back."]}, "run_times": {"this_property": ["The learned potential PET-OMat, relaxations of a supercell with an antisite pair, 2 runs (64 atoms, 1 defect position): 28 to 55 s each on 16 vCPUs (AMD EPYC).", "r²SCAN relaxation in a fixed cell, 3 runs (64 atoms, 4 k-points): from 36 s (4 steps) to 4.8 min (15 steps) on 16 vCPUs (AMD EPYC), summing to 6.2 min.", "r²SCAN single point, 4 runs: from 1 s (2 atoms, 864 k-points) to 2.6 min (64 atoms, 4 k-points, spin-polarised) on 4 vCPUs (AMD EPYC), summing to 5.0 min.", "r²SCAN single point, 3 runs (64 atoms): from 33 s (3×3×3 k-mesh) to 40 s (4 k-points, spin-polarised) on 16 vCPUs, summing to 1.8 min.", "Together these used 2.8 vCPU-hours.", "Its runs, timed or not, include those on the perfect crystal."]}}